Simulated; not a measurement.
{"step": "SiF3I* → SiF3* + I*", "face": "CsCl-type RuSi(110)", "about": "Part of a network of reactions for the thermal atomic layer deposition of RuSi on itself. The slab was cut from the crystal at rev-vdW-DF2's lattice (a = 2.931 Å), and is 6.3 Å thick, with its lowest 50% of atoms held and Ru and Si outermost. In rev-vdW-DF2 it had the lowest surface energy of 8 endings of 5 low-index faces that aren't polar, each in its smallest cell, at chemical potentials midway between those of the film's equilibria with its two neighbouring solids. In rev-vdW-DF2's tests of this slab with Cl, CO and an adatom, a finer k-mesh than the energies' moved an energy of adsorption by up to 0.03 eV (1.5%), a wider cell (where the site was the same) by 0.02 eV (1.1%), and more held layers by 0.04 eV (2.2%), where the percentages are of those energies' mean size. The film is taken to be this form of the crystal, though it may grow in another, or be amorphous.", "method": "Plane-wave PAW DFT in our DFT code. rev-vdW-DF2 made the structures and vibrations, from starts that learned potentials proposed, and r²SCAN+rVV10, optB88-vdW and RPBE are single points on those structures. optB88-vdW is close kin to rev-vdW-DF2, so their agreement shows little, and RPBE has no dispersion, so it binds large fragments too weakly. A star marks what is adsorbed. Each fragment is alone in its cell on a clean face, where a film that grows is crowded and rough. Energies are electronic, with no zero-point energy unless they say so. The slab is Ru32Si32, with its lowest 32 atoms held, in a cell of 0.97 nm² by 25 Å, with a dipole correction. Its k-mesh is 2×2 shifted for structures and 3×3 for energies, which are extrapolated from a Gaussian smearing of 0.2 eV. Each energy had a search for lower electronic states. rev-vdW-DF2's also tested for a magnet, and the other methods have spin only where it found one. Wavenumbers are with the slab held still, so by the reduced mass the stretch of a bond to one of its atoms is too low, by up to about half where that atom is much the lighter. Reactants and products are each at their lowest found, and apart, from runs that aren't among those timed here. For a metal complex that any cycle doses, a whole silane, H2, O2, O3 and N2O, that is only among the forms in which it lands from the gas. Free molecules and solids were relaxed in rev-vdW-DF2 too, in cells and meshes of their own, and each method has one cutoff for them and the slab. Atoms count as bonded within 1.22 times the sum of their covalent radii plus 0.1 Å, and hollows of different stacking aren't told apart.", "search": "The learned potential PET-MAD began 18 scans and 40 guesses with the bonds half made, and refined the lowest, which it also tried at 24 other places. Another learned potential climbed from 32 copies of the lowest tops. DFT tried 2 of the lowest paths, and a lower one may exist. Moves between sites and conformers are taken to be faster than the step. One calculator jumped between all these structures, which is the likely cause of any warning on its trajectory's energy.", "known_errors": ["Against 15 barriers of small molecules on Ru, Rh, Ir and NiAl, derived from measurements (three are those of functionals that match molecular beams, one of them RPBE), the mean absolute error was 0.41 eV (46% of the mean size) in rev-vdW-DF2, 0.50 (55%) in r²SCAN+rVV10, 0.35 (39%) in optB88-vdW and 0.16 (18%) in RPBE. On average rev-vdW-DF2 put the 7 from the gas 0.56 eV (77%) too low, the 5 splittings on the surface 0.29 eV (31%) too low and the 3 recombinations 0.28 eV (22%) too high. In rev-vdW-DF2, 29 differences between them of over 0.2 eV (0.87 on average) were 58% off, and 86% had the right sign. So rev-vdW-DF2 missed our pass mark (0.2 eV and 25%, with differences under 50% off and 85% right in sign). RPBE met it. Trends between faces are barely tested. No measured case had a halogen, a precursor or a large ligand, or was on Mo or a silicide.", "A random 162 steps were searched again on PET-MAD alone, about three times as hard and from another seed. In rev-vdW-DF2 its top was over 0.1 eV lower (about 14% of a typical barrier) in 24, and that much higher in 11. Only 10 of the lower ones were converged saddles that lead to the products, and those were at most 0.5 eV lower.", "As a test of the program alone, VASP made r²SCAN+rVV10 single points on the same structures for 1099 steps of smaller fragments without spin. Its barriers differed from our DFT code's by a mean 0.004 eV (0.6% of their mean size), and by at most 0.03."], "outcome": "The top is a saddle that was converged on DFT's forces, with a negative curvature along its mode. DFT relaxations from its two sides gave the structures before and after it. Those could stop at 0.05 eV/Å, so either may be a shelf and no true minimum.", "top_above_the_reactants_eV": {"rev-vdW-DF2": 0.27, "r²SCAN+rVV10": 0.37, "optB88-vdW": 0.29, "RPBE": 0.47, "range": "0.20 eV, 57% of their mean size (0.10 eV without RPBE)"}, "top_above_the_free_molecule_eV": {"rev-vdW-DF2": -0.25, "r²SCAN+rVV10": -0.24, "optB88-vdW": -0.28, "RPBE": 0.69, "range": "0.97 eV, 266% of their mean size (0.04 eV without RPBE)", "signs": "differ, but only by RPBE's"}, "reaction_energy_eV": {"rev-vdW-DF2": -1.49, "r²SCAN+rVV10": -1.54, "optB88-vdW": -1.44, "RPBE": -1.29, "range": "0.25 eV, 17% of their mean size (0.10 eV without RPBE)", "signs": "agree"}, "rates": {"about": "By transition-state theory, at kT/h over the highest in free energy of the top and the two sides, with no tunnelling, diffusion or count of equivalent paths. Where two fragments meet, a constant is per site, and is to be multiplied by both coverages. The adsorbate's atoms vibrate harmonically on a rigid slab, with imaginary modes and those under 50 cm⁻¹ raised to that, which understates the entropy of what is loosely bound.", "°C": [200, 300, 400], "forward": {"rev-vdW-DF2_zero_point_change_to_the_top_eV": -0.02, "rev-vdW-DF2_prefactor_over_the_top_at_300_°C_per_s": "2.1e+12", "log10_rate_constant_per_s": {"rev-vdW-DF2": [9.7, 10.1, 10.5], "r²SCAN+rVV10": [8.7, 9.3, 9.8], "optB88-vdW": [9.5, 10.0, 10.4], "RPBE": [7.6, 8.4, 9.0], "range": [2.1, 1.7, 1.5], "range_without_RPBE": [1.0, 0.8, 0.7]}}, "backward": {"rev-vdW-DF2_zero_point_change_to_the_top_eV": -0.01, "rev-vdW-DF2_prefactor_over_the_top_at_300_°C_per_s": "2.9e+12", "log10_rate_constant_per_s": {"rev-vdW-DF2": [-6.3, -3.0, -0.7], "r²SCAN+rVV10": [-7.8, -4.2, -1.7], "optB88-vdW": [-5.9, -2.7, -0.4], "RPBE": [-6.2, -2.9, -0.6], "range": [1.9, 1.5, 1.3], "range_without_RPBE": [1.9, 1.5, 1.3]}}, "from_the_gas": {"about": "Of an ideal gas that is trapped at every collision, and then either leaves or takes this step, on 15 sites a nm².", "collisions_per_site_and_s_at_10_Pa": [5500.0, 5000.0, 4600.0], "log10_chance_per_collision": {"rev-vdW-DF2": [-1.6, -1.9, -2.0], "r²SCAN+rVV10": [-1.7, -1.9, -2.1], "optB88-vdW": [-1.3, -1.7, -1.8], "RPBE": [-11.6, -10.1, -9.1], "range": [10.3, 8.4, 7.3], "range_without_RPBE": [0.4, 0.2, 0.3]}}}, "in_rev-vdW-DF2": {"apart": {"SiF3I*": "I to 1 Ru", "SiF3*": "Si to 1 Ru", "I*": "I to 2 Ru"}, "along_the_path": {"before": {"eV_against_the_top_on_the_structures_mesh": -0.28, "parting_Si2–I5_Å": 2.46, "bonded": "I to 1 Ru"}, "top": {"eV_against_the_top_on_the_structures_mesh": 0.0, "parting_Si2–I5_Å": 2.64, "bonded": "I to 1 Ru"}, "after": {"eV_against_the_top_on_the_structures_mesh": -1.77, "parting_Si2–I5_Å": 4.54, "bonded": "Si to 1 Ru; I to 2 Ru"}}, "at_the_top": {"bonds_to_the_slab_Å": {"I5–Ru(s)": [2.71]}, "own_bonds_Å": {"F1–Si2": 1.61, "Si2–F3": 1.6, "Si2–F4": 1.6, "Si2–I5": 2.64}, "bader_charge_e": -0.16, "bader_charges_e": {"F1": -0.84, "Si2": 2.61, "F3": -0.87, "F4": -0.87, "I5": -0.19}, "work_function_eV": {"clean": 5.14, "with_it": 5.5}, "d_band_centre_of_the_bonded_atoms_when_clean_eV": -1.33, "largest_move_of_a_slab_atom_Å": 0.1, "wavenumbers_cm-1": "89i 12 32 43 49 101 115 131 178 239 337 397 746 832 888", "structure_Å": "F1 0.00 0.00 4.55; Si2 0.23 0.19 2.97; F3 -0.15 1.74 2.83; F4 1.81 -0.07 2.87; I5 -1.37 -1.88 2.66; Ru(s) -1.51 -2.06 -0.04"}}, "notes": ["SiF3I* is taken as it lands from the gas, with no full bond from its Si to the slab. A form with one may be much lower, and may be the one in which it lands on another face.", "In RPBE the reactant lies above the free molecule at this structure, so that method's rates here mean little."], "run_times": ["a search for a fragment's poses with the learned potential PET-MAD (69 atoms): 308 s on 16 vCPUs (Intel Xeon).", "a search for a step's saddles with the learned potential PET-MAD (69 atoms): 620 s on 16 vCPUs (AMD EPYC).", "rev-vdW-DF2 search for a saddle and its ends in our DFT code, with the learned potential PET-MAD choosing the steps, 2 runs (69 atoms): 391 to 867 s each on 16 vCPUs (AMD EPYC, Intel Xeon).", "rev-vdW-DF2 relaxation of a slab in our DFT code (64 atoms): 22 s on 16 vCPUs (AMD EPYC).", "rev-vdW-DF2 single point on a slab in our DFT code, with a search for lower electronic states, 3 runs (64 to 69 atoms): 13 to 183 s each on 16 vCPUs (AMD EPYC).", "r²SCAN+rVV10 single point on a slab in our DFT code, with a search for lower electronic states, 2 runs (64 to 69 atoms): 79 to 150 s each on 16 vCPUs (AMD EPYC).", "optB88-vdW single point on a slab in our DFT code, with a search for lower electronic states, 2 runs (64 to 69 atoms): 22 to 29 s each on 16 vCPUs (AMD EPYC).", "RPBE single point on a slab in our DFT code, with a search for lower electronic states, 2 runs (64 to 69 atoms): 19 to 23 s each on 16 vCPUs (AMD EPYC).", "searches for saddles and their ends with a learned potential, and not DFT (69 atoms): 22 s on one shared H100.", "rev-vdW-DF2 force constants of an adsorbate by finite differences in our DFT code (69 atoms): 314 s on 16 vCPUs (AMD EPYC)."]}